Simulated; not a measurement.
{"formula": "La4MgIr", "space_group": "F-43m", "property": "pair of antisites", "of": {"defect": "La and Mg on each other's sites", "charge": 0}, "method": {"name": "r²SCAN supercell, relaxed in a fixed cell", "program": "dft", "known_error": "It wasn't checked against measurement; in our tests larger cells changed it by up to 0.52 eV, and may change it by more where the two atoms aren't neighbours or leave their sites."}, "notes": ["Two nearby atoms of unlike elements, from among Ir, La and Mg, were exchanged in a supercell of 48 atoms that repeats every 10.2 Å, and all atoms were relaxed in the fixed cell.", "An element's sites are numbered in the order in which the structure lists them.", "The values leave out spin–orbit coupling."], "structure": {"cell": {"a": 14.417}, "sites": [["La", "16e", 0.0949, 0.0949, 0.0949], ["La", "24f", 0.3098, 0, 0], ["La", "24g", 0.5615, 0.25, 0.25], ["Mg", "16e", 0.3278, 0.3278, 0.3278], ["Ir", "16e", 0.891, 0.891, 0.891]], "relaxed_in": "r²SCAN", "starting_structure": "a calculated one from the Materials Project"}, "values": {"energy_to_exchange_two_nearby_atoms_eV": 0.79}, "ground_state": {"method": "r²SCAN", "program": "dft", "energy_above_hull_meV_per_atom": 0, "magnetic_order": "none"}, "notes_on_the_results": {"notes": ["The cheapest pair that stays exchanged is La2–Mg (3.52 Å), whose exchange takes 0.79 eV.", "The mean distance to the atoms that were nearest to each site goes from 3.74 to 3.70 Å with Mg on La2's site (11 La, 1 Mg and 2 Ir, which end at 3.35 to 3.99 Å) and from 3.35 to 3.36 Å with La on Mg's site (4 Mg and 2 La, which end at 3.16 to 3.49 Å). Those atoms are each site's nearest before the swap, and needn't be so afterwards.", "One La lies 8.8 Å away, about as far as the supercell reaches, yet its bond to one Ir, which is 5.2 Å from the defect, goes from 3.65 to 3.44 Å. So the distortion may be that of the defect and its copies together, and a lone one's may differ. A learned potential (PET-OMat) gave DFT its first guesses, and found no other low minimum by pushing the atoms around this pair, leaving aside any in which it goes back. Also relaxed: La3–Mg (3.72 Å), 0.04 eV higher; La1–Mg (3.71 Å), 0.44 eV higher; Ir–La1 (5.09 Å), 3.08 eV higher; Ir–La3 (5.55 Å), 3.43 eV higher; another Ir–La3 (5.55 Å), 3.43 eV higher. Part of that comparison is only on the relaxation's coarser k-points. Ir–La2 (3.65 Å), Ir–La3 (2.95 Å), Ir–La1 (2.95 Å) and Ir–La2 (5.97 Å) don't count, since on relaxing one of the two atoms goes back to its own site, or to another site of its element, or a like atom takes the site that it left. Further pairs were relaxed only with that potential, which puts Ir–Mg (5.22 Å) higher, though it can misrank them, but can't rule out another Ir–La2 (5.97 Å)."]}, "run_times": {"this_property": ["The learned potential PET-OMat, relaxations of a supercell with an antisite pair, 2 runs (48 atoms): 33 s (7 defect positions) and 86 s (5 defect positions) on 16 vCPUs.", "r²SCAN relaxation in a fixed cell, 13 runs (48 atoms, 16 k-points): from 70 s (8 steps) to 23 min (spin-polarised, 6 steps) on 16 vCPUs (AMD EPYC), summing to 74 min.", "r²SCAN single point, 24 runs: from 27 s (24 atoms, 6×6×6 k-mesh) to 26 min (48 atoms, 16 k-points, spin-polarised) on 16 vCPUs (AMD EPYC), summing to 2.9 h.", "r²SCAN single point (24 atoms, 32 k-points): 34 s on 4 vCPUs (AMD EPYC).", "Together these used 66 vCPU-hours.", "Its runs, timed or not, include those on the perfect crystal."]}}